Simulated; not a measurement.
{"formula": "KPbSnBr5", "space_group": "C2/c", "property": "relaxed structure and formation energy", "method": {"name": "r²SCAN+rVV10", "program": "dft"}, "notes": ["A learned potential took the relaxation's first steps, and DFT finished it. No distortion of lower symmetry was looked for, except any that an order of spins or orbitals brings, so the crystal may be unstable against one.", "The values with spin–orbit coupling rest on a further run, with no atom moved. All the others leave it out. In our tests on four compounds of Pb, formation energies lay 0.12 eV per atom below measured enthalpies on average without the coupling, and 0.03 below with it.", "The hull is built from a list of measured and predicted phases of these elements, in the same method. Most of those were relaxed by a learned potential and then loosely by DFT, which in a few left the potential's cell as it was.", "Without spin–orbit coupling, which lowers free atoms of Tl, Pb, Bi and Po, the cohesive energy is too high.", "A label such as Br1 counts that element's sites, in the structure's order.", "The formation energy is relative to bcc K, fcc Pb, grey Sn and solid Br₂.", "Our list of phases has no other structure of this formula, so none was compared.", "Without spin–orbit coupling, the gap in r²SCAN+rVV10 of a halide of Tl or Pb is typically about 10% too narrow.", "With spin–orbit coupling a gap in r²SCAN+rVV10 is usually too narrow, so it needn't be nearer the real one than the gap without."], "values": {"formation_energy_eV_per_atom": -1.149, "energy_above_hull_meV_per_atom": 77, "cohesive_energy_eV_per_atom": 3.01, "band_gap_eV": 2.74, "gap_is_direct": false, "least_direct_gap_eV": 2.97, "density_g_per_cm3": 4.31, "volume_Å3_per_atom": 36.84, "magnetic_order": "none", "formation_energy_with_spin_orbit_eV_per_atom": -1.11, "band_gap_with_spin_orbit_eV": 2.23, "least_direct_gap_with_spin_orbit_eV": 2.4, "dimensions_of_bonding": 3, "is_polar": false, "nearest_neighbours_Å": {"Sn–Br": 2.74, "Pb–Br": 2.98, "K–Br": 3.26}, "neighbours": {"K": "7 Br at 3.26 to 3.53 Å", "Pb": "6 Br (2 at 2.98, 2 at 3.03 and 2 at 3.06 Å) [PbBr₆ octahedron, angles 75 to 105°]", "Sn": "4 Br (2 at 2.74 and 2 at 2.94 Å) [SnBr₄, with angles of 88, 94 and 178°]", "Br1": "2 Pb at 2.98 Å and 1 K at 3.26 Å", "Br2": "1 Sn at 2.74 Å, 1 Pb at 3.06 Å and 1 K at 3.43 Å", "Br3": "1 Sn at 2.94 Å, 1 Pb at 3.03 Å and 2 K at 3.34 and 3.53 Å"}, "lowest_mixture_of_other_formulas": [{"formula": "KPb2Br5", "space_group": "P2_1/c", "share_of_atoms": 0.5, "formation_energy_eV_per_atom": -1.308, "structure_is_from": "the Materials Project"}, {"formula": "KSn2Br5", "space_group": "I4/mcm", "share_of_atoms": 0.5, "formation_energy_eV_per_atom": -1.143, "structure_is_from": "the Materials Project"}], "energy_above_that_mixture_meV_per_atom": 77}, "structure": {"cell": {"a": 10.674, "b": 11.626, "c": 10.318, "beta": 112.97}, "sites": [["K", "4e", 0, 0.0906, 0.25], ["Pb", "4c", 0.25, 0.25, 0], ["Sn", "4e", 0, 0.506, 0.25], ["Br", "4e", 0, 0.8106, 0.25], ["Br", "8f", 0.0132, 0.3361, 0.0714], ["Br", "8f", 0.2038, 0.0107, 0.0893]], "relaxed_in": "r²SCAN+rVV10", "before_relaxation": {"source": "a calculated one from the Alexandria database", "space_group": "C2/c", "cell": {"a": 10.832, "b": 11.88, "c": 10.867, "beta": 113.28}, "sites": [["K", "4e", 0, 0.0787, 0.25], ["Pb", "4c", 0.25, 0.25, 0], ["Sn", "4e", 0, 0.4969, 0.25], ["Br", "4e", 0, 0.7948, 0.25], ["Br", "8f", 0.0222, 0.3301, 0.0818], ["Br", "8f", 0.2056, 0.0141, 0.0847]]}}, "notes_on_the_results": {"notes": ["Through its 6 Br, Pb shares corners with 2 Pb (Pb–Br–Pb 153°) and 4 Sn. Through its 4 Br, Sn shares corners with 4 Pb. That count leaves out K.", "No moments survive from a start with parallel spins.", "The band gap is indirect, from a point near k = (0.82, 0.04, −0.53) to Γ. The least direct gap lies at the zone-boundary point k = (0, 1, 0). Here k is in the reciprocal axes of the conventional cell."], "on_the_method": {"known_error": "On compounds with a large volume per atom in our tests, it missed measured formation enthalpies by 0.06 eV per atom and volumes by 1.7% on average. Its competing phases and elements may have used any of our builds. Put on one zero, their energies agreed within 0.13 meV per atom in nine of ten, but about one magnetic run in fifty ended in another state."}}, "run_times": {"relaxation_and_ground_state": ["The learned potential PET-MAD, first guess at the structure, which DFT may not use (16 atoms): 16 s on 4 vCPUs (AMD EPYC).", "r²SCAN+rVV10 single point (16 atoms, 18 k-points, spin-polarised): 9 s on 16 vCPUs (Intel Xeon).", "r²SCAN+rVV10 single point (16 atoms, 12 k-points): 15 s on 4 vCPUs (Intel Xeon).", "r²SCAN+rVV10 relaxation, 2 runs (16 atoms): 15 s (18 k-points, 8 steps) and 24 s (96 k-points, 5 steps) on 16 vCPUs (Intel Xeon).", "r²SCAN+rVV10 single point with band energies, 3 runs (16 atoms, 18 k-points): from 6 s (bands at 27 k-points) to 16 s (bands at 48 k-points) on 16 vCPUs (Intel Xeon), summing to 32 s.", "r²SCAN+rVV10+SOC single point with band energies, 2 runs (16 atoms, 12 k-points): 13 s (with a search for the band edges over many further k-points) and 22 s (bands at 11 k-points) on 16 vCPUs (Intel Xeon).", "Together these used 33 vCPU-minutes."]}}